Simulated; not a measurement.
{"formula": "LaRhAl4", "space_group": "Cmcm", "property": "relaxed structure and formation energy", "method": {"name": "r²SCAN", "program": "dft", "known_error": "On alloys and other crystals with few anions or none in our tests, it missed measured formation enthalpies by 0.05 eV per atom and volumes by 1.5% on average. Its competing phases and elements may have used any of our builds. Put on one zero, their energies agreed within 0.13 meV per atom in nine of ten, but about one magnetic run in fifty ended in another state."}, "notes": ["A learned potential took the relaxation's first steps, and DFT finished it. No distortion of lower symmetry was looked for, except any that an order of spins or orbitals brings, so the crystal may be unstable against one.", "The hull is built from a list of measured and predicted phases of these elements, in the same method. Most of those were relaxed by a learned potential and then loosely by DFT, which in a few left the potential's cell as it was.", "In our tests the cohesive energies of 22 transition metals missed by 0.4 eV per atom on average, and a compound carries its elements' errors in proportion.", "The states at the Fermi level are averaged over about 0.1 eV.", "A label such as Al1 counts that element's sites, in the structure's order.", "The formation energy is relative to double hcp La, fcc Rh and fcc Al."], "structure": {"cell": {"a": 4.244, "b": 16.27, "c": 6.722}, "sites": [["La", "4c", 0, 0.3851, 0.25], ["Rh", "4c", 0, 0.7232, 0.25], ["Al", "4a", 0, 0, 0], ["Al", "4c", 0, 0.5766, 0.25], ["Al", "8f", 0, 0.1907, 0.0547]], "relaxed_in": "r²SCAN", "before_relaxation": {"source": "a calculated one from the Alexandria database", "space_group": "Cmcm", "cell": {"a": 4.274, "b": 16.238, "c": 6.729}, "sites": [["La", "4c", 0, 0.3845, 0.25], ["Rh", "4c", 0, 0.723, 0.25], ["Al", "4a", 0, 0, 0], ["Al", "4c", 0, 0.5748, 0.25], ["Al", "8f", 0, 0.1887, 0.054]]}}, "values": {"formation_energy_eV_per_atom": -0.702, "energy_above_hull_meV_per_atom": 52, "cohesive_energy_eV_per_atom": 4.66, "band_gap_eV": 0.0, "states_at_fermi_level_per_eV_per_atom": 0.33, "unenhanced_sommerfeld_coefficient_mJ_per_K2_per_mol_of_atoms": 0.77, "density_g_per_cm3": 5.01, "volume_Å3_per_atom": 19.34, "magnetic_order": "none", "dimensions_of_bonding": 3, "is_polar": false, "nearest_neighbours_Å": {"Rh–Al": 2.38, "Al–Al": 2.63, "La–Al": 3.12}, "neighbours": {"La": "13 Al at 3.12 to 3.43 Å and 2 Rh at 3.38 Å", "Rh": "7 Al (1 at 2.38, 2 at 2.48 and 4 at 2.55 Å) and 2 La at 3.38 Å", "Al1": "6 Al (4 at 2.98 and 2 at 3.12 Å) and 4 La at 3.29 Å", "Al2": "1 Rh at 2.38 Å, 8 Al (4 at 2.98 and 4 at 3.11 Å) and 3 La (1 at 3.12 and 2 at 3.42 Å) [distorted cuboctahedron]", "Al3": "3 Rh (1 at 2.48 and 2 at 2.55 Å), 6 Al (1 at 2.63 and 5 at 2.96 to 3.12 Å) and 3 La (2 at 3.20 and 1 at 3.43 Å)"}, "lowest_mixture_of_other_formulas": [{"formula": "La2Rh3Al9", "space_group": "Cmcm", "share_of_atoms": 0.778, "formation_energy_eV_per_atom": -0.833, "structure_is_from": "the Materials Project"}, {"formula": "LaAl3", "space_group": "P6_3/mmc", "share_of_atoms": 0.222, "formation_energy_eV_per_atom": -0.481, "structure_is_from": "the Materials Project"}], "energy_above_that_mixture_meV_per_atom": 52}, "notes_on_the_results": {"notes": ["Another structure of this formula, one built by analogy with a form of LaCoAl₄, in space group Pmma, lies 30 meV per atom below the crystal. That structure has a formation energy of −0.732 eV per atom and 19.1 Å³ per atom, and is listed with 12 atoms in its primitive cell. On its own mesh of k-points, that structure's gap is zero in r²SCAN.", "No lower state came from starting with parallel spins."]}, "run_times": {"relaxation_and_ground_state": ["The learned potential PET-MAD, first guess at the structure, which DFT may not use (12 atoms): 10 s on 4 vCPUs (Intel Xeon).", "r²SCAN single point, 5 runs (12 atoms): from 14 s (160 k-points, light settings) to 32 s (160 k-points, spin-polarised, light settings) on 4 vCPUs (Intel Xeon), summing to 2.0 min.", "r²SCAN relaxation, 2 runs (12 atoms): 7 s (162 k-points, 5 steps) and 13 s (360 k-points, 4 steps) on 16 vCPUs.", "r²SCAN single point with band energies (12 atoms, 200 k-points, bands at 186 k-points): 7 s on 16 vCPUs (AMD EPYC).", "Together these used 16 vCPU-minutes."]}}